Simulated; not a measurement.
{"formula": "MnCrVS4", "space_group": "Cm", "property": "plasma frequency and Fermi velocity", "method": {"name": "r²SCAN", "program": "The DFT code and BoltzTraP2 26.3.1", "known_error": "In our tests on 28 metals, its plasma frequencies missed the measured ones by 13% in the median and were mostly too high, most of all in the magnets Fe and FeSn, at 1.7 and 2.6 times the measured."}, "notes": ["BoltzTraP2 interpolated the bands from 1276 irreducible k-points. The sums over the Fermi surface are at 300 K, without spin–orbit coupling, averaged over magnetic domains. The plasma frequency is Drude's, unscreened. All electrons are taken to have one mean free path λ, which isn't calculated. Correlations that make electrons heavier are left out.", "These are the figures of the magnetic order that is given, and can change much with that order.", "The remaining notes are on the crystal's structure and ground state.", "r²SCAN can give a metal moments that are too large, or that the real one lacks, and can choose the wrong order."], "caution": "Some of these results are doubtful; see the notes after them.", "structure": {"cell": {"a": 12.707, "b": 3.452, "c": 6.1, "beta": 117.37}, "sites": [["Mn", "2a", 0, 0, 0], ["Cr", "2a", 0.4785, 0, 0.4391], ["V", "2a", 0.7397, 0, 0.7146], ["S", "2a", 0.1026, 0, 0.7392], ["S", "2a", 0.3683, 0, 0.6805], ["S", "2a", 0.6149, 0, 0.2719], ["S", "2a", 0.8628, 0, 0.1707]], "relaxed_in": "r²SCAN", "starting_structure": "a calculated one from the Open Quantum Materials Database"}, "values": {"plasma_frequency_eV": 0.25, "rms_fermi_velocity_1e5_m_per_s": 1.04, "resistivity_times_mean_free_path_1e-16_ohm_m2": 886, "lowest_plasma_frequency_eV": 0.22, "highest_plasma_frequency_eV": 0.29, "resistivity_times_mean_free_path_along_best_axis_1e-16_ohm_m2": 714, "resistivity_times_mean_free_path_along_worst_axis_1e-16_ohm_m2": null}, "ground_state": {"method": "r²SCAN", "program": "dft", "energy_above_hull_meV_per_atom": 62, "magnetic_order": "antiferromagnetic"}, "notes_on_the_results": {"notes": ["The plasma frequency is 0.29 eV along b, 0.24 at 18° from c and 0.22 at 18° from the normal to the bc plane, with a root mean square of 0.25. On their own k-mesh, these sums have 0.038 states per eV and atom at the Fermi level.", "The resistivity times λ is 714 × 10⁻¹⁶ Ω m² along b, 951 at 19° from [10−1] and 1100 at 23° from [101], with a harmonic mean of 886. A product of over 999 isn't given as a value, since it is only rough, and the k-mesh's noise can make it far too low.", "In this method it has few carriers, whose number rests on a slight overlap of the bands, so these figures are only rough.", "The remaining notes are on the crystal's structure and ground state.", "In its magnetic order, a distortion strains the crystal by up to 2.2% and shifts atoms by up to 0.07 Å, which is averaged out in the structure that is given.", "The ground state's bands, in r²SCAN, touch or overlap only slightly, and that functional can close a real gap."]}, "run_times": {"this_property": ["r²SCAN single point with band energies, 6 runs (14 atoms, 384 k-points, spin-polarised): from 70 s (bands at 172 k-points) to 1.8 min (bands at 638 k-points) on 16 vCPUs (AMD EPYC), summing to 9.7 min.", "BoltzTraP2, band interpolation and Boltzmann transport, 3 runs (14 atoms, 8 bands): from 5 s (172 irreducible k-points) to 8 s (1,276 irreducible k-points) on 4 vCPUs (AMD EPYC), summing to 19 s.", "Together these used 2.6 vCPU-hours."]}}